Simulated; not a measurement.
{"fragment": "Al(N(CH3)2)3", "formula": "AlC6H18N3", "covered_by": "iPr-dad*, 2 in the cell, or 1.2 a nm²", "abbreviations": {"iPr-dad": "1,4-diisopropyl-1,4-diazabutadiene, C8H16N2"}, "face": "NiAl(110)", "about": "Part of a network of reactions for the thermal atomic layer deposition of NiAl on itself. The slab was cut from the crystal at rev-vdW-DF2's lattice (a = 2.881 Å), and is 6.2 Å thick, with its lowest 50% of atoms held and Al and Ni outermost. In rev-vdW-DF2 it had the lowest surface energy of 8 endings of 5 low-index faces that aren't polar, each in its smallest cell, at chemical potentials midway between those of the film's equilibria with its two neighbouring solids. In rev-vdW-DF2's tests of this slab with Cl, CO and an adatom, a finer k-mesh than the energies' moved an energy of adsorption by up to 0.02 eV (1.2%), a wider cell (where the site was the same) by 0.01 eV (1.1%), and more held layers by 0.04 eV (2.9%), where the percentages are of those energies' mean size.", "method": "Plane-wave PAW DFT in our DFT code. rev-vdW-DF2 made the structures and vibrations, from starts that learned potentials proposed, and r²SCAN+rVV10, optB88-vdW and RPBE are single points on those structures. optB88-vdW is close kin to rev-vdW-DF2, so their agreement shows little. RPBE has no dispersion, so it binds large fragments too weakly, to the slab and to each other. A star marks what is adsorbed. Energies are electronic, with no zero-point energy unless they say so. PET-MAD ran with D3 dispersion. The slab is Al56Ni56, with its lowest 56 atoms held, in a cell of 1.64 nm² by 27.5 Å, with a dipole correction. Its k-mesh is 2×2 shifted for structures and 3×3 for energies, which are extrapolated from a Gaussian smearing of 0.2 eV. Each energy had a search for lower electronic states. rev-vdW-DF2's also tested for a magnet, and the other methods have spin only where it found one. In a bond or a structure the slab's atoms are marked (s) and the layer's (l), and z is from the slab's highest atom under the layer alone. Atoms count as bonded within 1.22 times the sum of their covalent radii plus 0.1 Å, and hollows of different stacking aren't told apart. Wavenumbers are with the slab held still, so by the reduced mass the stretch of a bond to one of its atoms is too low, by up to about half where that atom is much the lighter. The layer is held still too, so the stretch of a heavy atom's bond to one of its light atoms can be several times too low. The layer's copies are spectators, and whatever the equation names is added to them. Every structure has that same count, which stay whole on the slab but are arranged anew, and its energy is taken against the layer alone, as its own search arranged it, which needn't be the lowest way. What is added can squeeze the spectators into the rest of a small cell, which can cost more than on a wide face at this coverage. Only a metal atom that is added, bare or in a complex, may bond to spectators, and not if one of its ligands is their like. Any other bond to one counts as another species, and so as another step. Whether such a layer would form, or last at a process's temperature, isn't tested here.", "the_layer_alone_in_rev-vdW-DF2": {"copies_by_their_bonds": {"C to 1 Ni; N to 1 Al; N to 1 Al and 1 Ni": 2}}, "known_errors": ["Against 9 binding energies of H, O and small molecules on Ru, Rh and Ir, derived from measurements, the mean absolute error was 0.33 eV (29% of the mean size) in rev-vdW-DF2, 0.49 (43%) in r²SCAN+rVV10, 0.33 (29%) in optB88-vdW and 0.29 (25%) in RPBE. In rev-vdW-DF2, all of them were too strong. RPBE's error is mostly that of NH₃ and two alkanes, which it binds too weakly or not at all. In rev-vdW-DF2, 7 differences between them of over 0.2 eV (0.61 on average) were 25% off, and 100% had the right sign. So rev-vdW-DF2 missed our pass mark (0.2 eV and 25%, with differences under 50% off and 85% right in sign). Trends between faces are barely tested. No measured case had a halogen, a precursor or a large ligand, or was on Mo or a compound.", "In all 26 whole reactions that were checked against tabulated enthalpies (of metal halides, carbonyls and RuO₄), all four methods put the way from the gaseous precursor to the film too far uphill, by a mean 1.6 to 1.9 eV a molecule (47% to 57% of the mean size). Their spread doesn't show this error, and how it's shared among the steps is unknown.", "That check is of clean faces. Among spectators only two values were checked, water's binding among O on Ru and CO's barrier to burning among O on Rh (with 0.44 of a layer, against the measured 0.5), and the mean absolute error was 0.18 eV (20% of the mean size) in rev-vdW-DF2, 0.33 (37%) in r²SCAN+rVV10, 0.18 (21%) in optB88-vdW and 0.27 (30%) in RPBE. These are too few for a pass.", "A lower arrangement may exist. A fragment that is no step's reactant has seldom had such a start.", "Of 161 random states and tops on covered faces, a search twice as long from another seed found one lower by over 0.1 eV for 29 (18%), by 1.12 eV at most, and only a higher one for 25. It found one for 1 of the 2 that had none.", "In 14 random cases with no spin in the narrower cells, VASP's r²SCAN+rVV10 gave the saddles' heights over their two ends within 0.008 eV of this program's on average (1.0% of their mean size), and 0.04 eV at worst."], "search": "The learned potential PET-MAD relaxed 56 starts, and then 32 changes to the lowest. The starts brought the free molecule down onto the layer or into a hole in it, or took its poses from the clean face, so a lower form may lie behind a barrier. Another learned potential relaxed the lowest again. DFT relaxed 5 of the proposed structures.", "reaction": "Al(N(CH3)2)3(g) → Al(N(CH3)2)3*", "its_energy_eV": {"covered": {"rev-vdW-DF2": -2.07, "r²SCAN+rVV10": -2.41, "optB88-vdW": -2.28, "RPBE": 0.96, "range": "3.37 eV, 175% of their mean size (0.34 eV without RPBE)", "signs": "differ, but only by RPBE's"}, "clean": {"rev-vdW-DF2": -2.57, "r²SCAN+rVV10": -2.76, "optB88-vdW": -2.69, "RPBE": -0.75}}, "rise_from_the_clean_face_eV": {"rev-vdW-DF2": 0.5, "r²SCAN+rVV10": 0.35, "optB88-vdW": 0.41, "RPBE": 1.72, "range": "1.37 eV, 184% of their mean size (0.15 eV without RPBE)", "signs": "agree"}, "in_rev-vdW-DF2": {"bonded": "Al to 2 Al and 1 Ni; N to 1 Al (×2)", "bonded_on_the_clean_face": "Al to 2 Al and 1 Ni; N to 1 Al (×2)", "bonds_to_the_slab_Å": {"Al1–Ni(s)": [2.46], "Al1–Al(s)": [2.84, 2.87], "N6–Al(s)": [2.03], "N24–Al(s)": [2.08]}, "own_bonds_Å": {"Al1–N6": 1.98, "C2–N6": 1.48, "N6–C7": 1.48, "Al1–N15": 1.83, "C11–N15": 1.45, "N15–C16": 1.44, "Al1–N24": 1.96, "C20–N24": 1.47, "N24–C25": 1.47}, "bader_charge_e": -0.39, "bader_charges_e": {"Al1": 2.23, "C2": 0.3, "N6": -1.48, "C7": 0.29, "C11": 0.36, "N15": -1.38, "C16": 0.36, "C20": 0.31, "N24": -1.47, "C25": 0.29}, "work_function_eV": {"the_layer_alone": 3.62, "with_it": 3.4}, "to_the_nearest_spectators_Å": ["H18–H(l) 1.90", "H26–H(l) 2.03"], "structure_Å": "Al1 0.00 0.00 2.09; C2 2.64 -1.24 2.84; H3 2.48 -2.19 2.32; H4 3.73 -1.07 2.86; H5 2.28 -1.32 3.89; N6 1.98 -0.14 2.12; C7 2.50 1.11 2.69; H8 2.30 1.17 3.77; H9 3.60 1.17 2.54; H10 2.06 1.99 2.19; C11 -0.73 0.23 4.90; H12 -0.70 -0.87 4.81; H13 0.03 0.51 5.66; H14 -1.72 0.50 5.33; N15 -0.48 0.88 3.63; C16 -0.35 2.30 3.82; H17 0.41 2.55 4.59; H18 -0.02 2.78 2.88; H19 -1.30 2.78 4.14; C20 -0.10 -2.94 2.86; H21 0.88 -3.16 2.43; H22 -0.72 -3.85 2.73; H23 0.01 -2.75 3.95; N24 -0.73 -1.82 2.16; C25 -2.14 -1.78 2.59; H26 -2.64 -2.72 2.31; H27 -2.69 -0.95 2.11; H28 -2.22 -1.67 3.69; Al(s) 2.01 -0.27 0.10; Al(s) -0.50 -1.99 0.10; Ni(s) -0.36 0.49 -0.29; H(l) -1.43 3.79 2.11; H(l) -4.53 -2.78 3.06"}, "run_times": ["a search for a fragment's layers with the learned potential PET-MAD (268 atoms): 5,467 s on 16 vCPUs (AMD EPYC).", "anneals by molecular dynamics, and relaxations with a learned potential, and not DFT (164 atoms): 91 s on one shared H100.", "relaxations with a learned potential, and not DFT, 2 runs (164 to 192 atoms): 1 to 2 s each on one shared H100.", "rev-vdW-DF2 relaxation of a slab in our DFT code, 9 runs (164 to 192 atoms): 213 to 1,370 s each on 16 vCPUs (AMD EPYC, Intel Xeon).", "rev-vdW-DF2 single point on a slab in our DFT code, with a search for lower electronic states, 4 runs (164 to 192 atoms): 57 to 855 s each on 16 vCPUs (AMD EPYC, Intel Xeon).", "a search for a fragment's poses with the learned potential PET-MAD (140 atoms): 2,565 s on 16 vCPUs (AMD EPYC).", "a search for a fragment's poses among spectators with the learned potential PET-MAD (192 atoms): 2,458 s on 16 vCPUs (AMD EPYC).", "r²SCAN+rVV10 single point on a slab in our DFT code, with a search for lower electronic states, 4 runs (164 to 192 atoms): 429 to 853 s each on 16 vCPUs (AMD EPYC, Intel Xeon).", "optB88-vdW single point on a slab in our DFT code, with a search for lower electronic states, 4 runs (164 to 192 atoms): 118 to 427 s each on 16 vCPUs (AMD EPYC, Intel Xeon).", "RPBE single point on a slab in our DFT code, with a search for lower electronic states, 4 runs (164 to 192 atoms): 91 to 292 s each on 16 vCPUs (AMD EPYC, Intel Xeon).", "rev-vdW-DF2 force constants of an adsorbate by finite differences in our DFT code, 5 runs (192 atoms): 912 to 1,590 s each on 16 vCPUs (AMD EPYC).", "rev-vdW-DF2 relaxation with a molecule's height held in our DFT code, with the learned potential PET-MAD choosing the steps, 2 runs (192 atoms): 447 to 1,153 s each on 16 vCPUs (AMD EPYC, Intel Xeon).", "a run of our DFT code that needed more memory, 2 runs (164 to 192 atoms): 245 to 727 s each on 16 vCPUs (AMD EPYC, Intel Xeon).", "rev-vdW-DF2 single point on a slab in our DFT code, with a search for lower electronic states, 2 runs (164 to 192 atoms): 272 to 1,117 s each on 32 vCPUs (AMD EPYC, Intel Xeon)."]}